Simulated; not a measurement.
{"formula": "CdCoPuO6", "space_group": "P-31c", "property": "Bader charges", "method": {"name": "r²SCAN+U (U = 2.3 eV on Co and 1 eV on Pu), with Bader's analysis of the density", "program": "our DFT code", "known_error": "In our tests on over 100 crystals, our DFT code's and VASP's mean charges of an element differed by 0.01 e in the median, and by about 0.3 e at most, in perchlorates, where our DFT code's match a calculation with all the electrons."}, "notes": ["A Bader charge is not an oxidation state: in a salt it's usually smaller, and in an alloy it also counts how the atoms share the space.", "Our own script averages the atoms' charges, and gives any maximum of the density on a bond between two like atoms of a non-metal or metalloid to those atoms.", "The values leave out spin–orbit coupling.", "The remaining notes are on the crystal's structure and ground state.", "With spin–orbit coupling a gap in r²SCAN+U is usually too narrow, so it needn't be nearer the real one than the gap without.", "r²SCAN+U can choose the wrong magnetic order, or give one to a crystal that really has none."], "caution": "The crystal's structure or ground state is in some doubt; see the notes after the results.", "values": {"mean_charges_e": {"Cd": 1.46, "Co": 1.52, "Pu": 2.74, "O": -0.95}, "mean_basin_volumes_Å3": {"Cd": 14.2, "Co": 7.2, "Pu": 13.1, "O": 12.6}}, "structure": {"cell": {"a": 5.094, "c": 9.814}, "sites": [["Cd", "2b", 0, 0, 0], ["Co", "2c", "1/3", "2/3", 0.25], ["Pu", "2d", "2/3", "1/3", 0.25], ["O", "12i", 0.0144, 0.3652, 0.1409]], "relaxed_in": "r²SCAN+U (U = 2.3 eV on Co and 1 eV on Pu)", "starting_structure": "a calculated one from the Alexandria database"}, "ground_state": {"method": "r²SCAN+U", "program": "our DFT code", "energy_above_hull_meV_per_atom": 122, "magnetic_order": "antiferromagnetic", "kind_of_order_is_decided_in_this_method": false}, "notes_on_the_results": {"notes": ["The remaining notes are on the crystal's structure and ground state.", "The ground state's moments on plutonium are the spins alone, without the orbital moments that spin–orbit coupling brings. The real moments on plutonium, and their order, may be quite different, or they may vanish.", "The magnetic order is undecided, since the lowest states are too close to rank with confidence.", "The gap depends on the order: in r²SCAN+U and on the same k-points, another state, with a net moment of 1.0 μB per formula unit, has a gap that is 0.06 eV narrower."]}, "run_times": {"this_property": ["Our DFT code, r²SCAN+U single point with Bader charges (18 atoms, 256 k-points, spin-polarised): 2.0 min on 16 vCPUs (Intel Xeon)."]}}